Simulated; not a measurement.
{"material": "CrPt₃ on GaN(0001)", "family": "contacts to nitride semiconductors", "design": {"semiconductor": "GaN", "face": "(0001)", "contact": "CrPt3"}, "name": "CrPt₃ on GaN(0001)", "semiconductor": "GaN", "semiconductor_face": "(0001)", "contact": "CrPt3", "contact_structure": "relaxed from COD 1524103", "contact_space_group": "Pm-3m", "spin": "collinear, started from parallel moments", "terminating_element": null, "segregated_element": null, "method": "Periodic cells of alternating semiconductor and contact, each with two interfaces and its own orientation of the contact, which takes the strain. The learned potential PET-MAD chose each cell's endings and arrangement. Our DFT code then relaxed all but the semiconductor's middle in r²SCAN (PAW, 480 eV). A barrier joins r²SCAN's Fermi level to the bulk's HSE06 band edges through the electrostatic potential in that middle, with spin–orbit coupling in the valence edge. It is the named face's, and the interface energy is the mean of that face's and the opposite one's. The interface energy is against the bulk semiconductor and the strained contact, whose strain energy is r²SCAN's, at the chemical potentials given, which are in the middle of any range that is left free, and against the pure element for any added atoms. What any stress in that crystal adds to their difference is taken out. The comparison with measurements doesn't test that strain energy. The interface energy with no reservoir has each cell at the potentials that favour it least, of those that the two crystals allow. A relaxation has settled once its forces are under 0.12 eV/Å and the next step promises under 0.03 eV, or once they are under 0.35 eV/Å and two steps have gained under 0.03 eV.", "check_against_measurements": {"summary": "This method failed its comparison with measurements on such contacts. Against published electron barriers of 13 contacts on GaN and AlN, it was 1.16 eV off (root mean square), though studies of n-type and p-type layers differ by more than that among themselves. Within one study, the difference between two contacts was 1.00 eV off, which is worse than the 0.42 eV of predicting none. AlGaN₂, BN, most compounds and interface energies are unchecked. That comparison came before the search was made to favour stoichiometric faces, and a rerun of most of its cases was still worse than predicting none. The calculated gaps of GaN and AlN are 3.15 and 5.61 eV, against a measured 3.43 (Liu et al., MRS Proceedings) and 6.02 (Physical Review B 82, 075208, 2010). So these values are this method's, and aren't known to be a real contact's.", "properties": {}}, "notes": ["with one cell, the barrier is that of the arrangement found, and another search could give a different one", "on this polar face the barrier is rough, as the potential's slope in the semiconductor's middle is followed in a straight line to the face", "every interface is clean and at 0 K; the search lets the outer 3 to 4 Å of each crystal mix, which for a reactive metal can take up most or all of the contact, as that may be only 11 Å thick", "the search is short and can miss the lowest arrangement, and the barriers have no image lowering or band bending", "the k-mesh is shifted to leave out the zone's centre, so states at a band's very edge aren't sampled; a negative barrier means that the Fermi level lies in the band, and its size is rough", "VASP supplied the band edges' small steps from the k-mesh to the true extrema, and the spin–orbit shift", "in choosing the cells, any more or less N than a stoichiometric face has was priced at whichever end of the semiconductor's range of chemical potentials favours it least", "the search could add or remove outer atoms, so the element that meets the contact needn't be the one that usually ends this face"], "electron_barrier_eV": 1.43, "hole_barrier_eV": 1.72, "hse06_band_gap_eV": 3.15, "interface_energy_J_per_m2": 1.2, "interface_energy_with_no_reservoir_J_per_m2": 1.9, "values_are": "means over the cells", "cells_without_a_result": 1, "barrier_standard_error_eV": 0.27, "barrier_standard_error_is": "from the 0.27 eV by which such a contact's cells usually scatter", "chemical_potentials_against_the_elements_eV": {"Ga": -0.65, "N": -0.65, "Cr": -0.8, "Pt": -0.27}, "cells": [{"contact_face": "(100)", "contact_strains_percent": [0.2, -3.5], "area_angstrom2": 44.0, "formula": "Cr9Ga43N40Pt34", "electron_barrier_eV": 1.43, "hole_barrier_eV": 1.72, "interface_energy_J_per_m2": 1.2, "rough_electron_barrier_at_the_opposite_face_eV": 1.58, "k_mesh": [6, 4, 1], "largest_force_eV_per_angstrom": 0.11, "relaxation_settled": true, "thickest_mixed_layer_angstrom": 0.1, "contact_atoms": 43, "contact_atoms_over_3.6_angstrom_from_the_semiconductors": 30, "structure_from_the_learned_potential": {"lattice_angstrom": [[0.0, 5.523, 0.0], [-7.971, -2.761, 0.0], [-3.629, 1.154, 36.547]], "species": ["Pt", "Pt", "Pt", "Cr", "Cr", "Cr", "Pt", "Pt", "Pt", "Pt", "Pt", "Pt", "Ga", "Ga", "Ga", "Pt", "N", "N", "N", "N", "N", "Ga", "Ga", "Ga", "Ga", "Ga", "N", "N", "N", "N", "N", "Ga", "Ga", "Ga", "Ga", "Ga", "N", "N", "N", "N", "N", "Ga", "Ga", "Ga", "Ga", "Ga", "N", "N", "N", "N", "N", "Ga", "Ga", "Ga", "Ga", "Ga", "N", "N", "N", "N", "N", "Ga", "Ga", "Ga", "Ga", "Ga", "N", "N", "N", "N", "N", "Ga", "Ga", "Ga", "Ga", "Ga", "N", "N", "N", "N", "N", "Ga", "Ga", "Ga", "Ga", "Ga", "N", "N", "N", "N", "N", "Ga", "Ga", "Ga", "Ga", "Ga", "Pt", "Pt", "Pt", "Pt", "Pt", "Pt", "Cr", "Cr", "Cr", "Pt", "Pt", "Pt", "Pt", "Pt", "Pt", "Pt", "Pt", "Pt", "Pt", "Pt", "Pt", "Cr", "Cr", "Cr", "Pt", "Pt", "Pt", "Pt", "Pt", "Pt"], "cartesian_positions_angstrom": [[-3.192, -0.927, -13.774], [-5.843, 1.829, -13.766], [-0.521, 1.831, -13.772], [-3.188, 1.824, -13.686], [-0.541, 4.593, -13.611], [-5.822, -0.93, -13.592], [-1.852, 3.235, -11.818], [-4.524, 3.236, -11.791], [-1.852, 0.416, -11.809], [-4.523, 0.416, -11.782], [-7.176, -2.303, -11.796], [-7.173, 0.458, -11.795], [-5.95, 1.849, -10.072], [-0.432, 1.85, -10.07], [-3.192, -1.01, -9.758], [-3.154, 1.811, -9.849], [-0.022, 1.852, -8.183], [-6.346, 1.851, -8.185], [-4.649, -0.927, -8.162], [-1.72, 4.597, -8.161], [-3.187, 1.837, -7.813], [-6.308, -0.034, -7.608], [-0.058, 5.49, -7.607], [-4.792, 2.81, -7.426], [-1.578, 2.809, -7.424], [-3.184, 0.004, -7.28], [-6.369, -0.009, -5.601], [-3.186, -0.003, -5.385], [-4.805, 2.771, -5.478], [-0.004, -0.009, -5.601], [-1.569, 2.77, -5.478], [0.021, 1.826, -4.899], [-4.807, -0.916, -4.852], [-6.394, 1.825, -4.899], [-1.565, 4.605, -4.852], [-3.187, 1.867, -4.856], [0.0, 1.841, -2.917], [-4.783, -0.92, -2.917], [-6.377, 1.841, -2.917], [-1.594, 4.602, -2.917], [-3.188, 1.841, -2.917], [-6.377, 0.0, -2.277], [-3.188, 0.0, -2.277], [-4.783, 2.761, -2.277], [0.0, 0.0, -2.277], [-1.594, 2.761, -2.277], [-6.377, 0.0, -0.32], [-3.188, 0.0, -0.32], [-4.783, 2.761, -0.32], [0.0, 0.0, -0.32], [-1.594, 2.761, -0.32], [0.0, 1.841, 0.32], [-4.783, -0.92, 0.32], [-6.377, 1.841, 0.32], [-1.594, 4.602, 0.32], [-3.188, 1.841, 0.32], [0.0, 1.841, 2.277], [-4.783, -0.92, 2.277], [-6.377, 1.841, 2.277], [-1.594, 4.602, 2.277], [-3.188, 1.841, 2.277], [-6.377, 0.0, 2.917], [-3.188, 0.0, 2.917], [-4.783, 2.761, 2.917], [0.0, 0.0, 2.917], [-1.594, 2.761, 2.917], [-6.378, -0.001, 4.872], [-3.189, -0.0, 4.872], [-4.783, 2.76, 4.872], [-0.002, -0.001, 4.872], [-1.596, 2.761, 4.873], [-0.002, 1.84, 5.508], [-4.783, -0.921, 5.506], [-6.378, 1.841, 5.505], [-1.595, 4.602, 5.507], [-3.189, 1.84, 5.509], [-6.381, 1.84, 7.46], [-4.783, -0.921, 7.462], [-1.596, 4.603, 7.463], [-0.004, 1.839, 7.465], [-3.19, 1.839, 7.466], [-6.378, 0.0, 8.09], [-4.788, 2.76, 8.091], [-1.596, 2.765, 8.097], [-0.003, -0.003, 8.096], [-3.189, -0.003, 8.099], [-6.378, -0.007, 10.044], [-4.791, 2.752, 10.047], [-1.598, 2.769, 10.056], [-7.972, 2.755, 10.059], [-3.193, -0.006, 10.063], [-7.97, -0.915, 10.698], [-3.198, 1.848, 10.702], [-4.785, -0.937, 10.721], [-6.385, 1.819, 10.738], [-1.592, 4.604, 10.774], [-0.18, 4.347, 13.076], [-2.829, 4.335, 13.093], [-5.496, 1.674, 13.138], [-5.482, -1.088, 13.153], [-2.829, 1.582, 13.164], [-0.178, 1.596, 13.174], [-1.506, 3.028, 14.901], [-4.16, 0.211, 14.923], [-6.819, 2.958, 14.922], [-1.501, 0.214, 15.088], [-6.822, 0.24, 15.094], [-4.157, 2.996, 15.094], [-0.174, 1.608, 16.998], [-5.484, 1.604, 17.001], [-2.831, 4.37, 17.003], [-5.489, -1.157, 17.002], [-2.828, 1.608, 16.999], [-0.173, 4.369, 17.006], [-6.815, 0.221, 18.929], [-4.159, 2.985, 18.932], [-1.5, 0.229, 18.931], [-6.818, 2.986, 18.925], [-4.152, 0.224, 18.93], [-1.506, 2.987, 18.928], [-0.171, 1.606, 20.866], [-5.486, 1.605, 20.862], [-2.827, 4.367, 20.858], [-5.485, -1.156, 20.866], [-2.828, 1.603, 20.862], [-0.171, 4.366, 20.861]]}, "structure_relaxed_in_r2scan": {"lattice_angstrom": [[0.0, 5.523, 0.0], [-7.971, -2.761, 0.0], [-3.63, 1.161, 36.772]], "species": ["Pt", "Pt", "Pt", "Cr", "Cr", "Cr", "Pt", "Pt", "Pt", "Pt", "Pt", "Pt", "Ga", "Ga", "Ga", "Pt", "N", "N", "N", "N", "N", "Ga", "Ga", "Ga", "Ga", "Ga", "N", "N", "N", "N", "N", "Ga", "Ga", "Ga", "Ga", "Ga", "N", "N", "N", "N", "N", "Ga", "Ga", "Ga", "Ga", "Ga", "N", "N", "N", "N", "N", "Ga", "Ga", "Ga", "Ga", "Ga", "N", "N", "N", "N", "N", "Ga", "Ga", "Ga", "Ga", "Ga", "N", "N", "N", "N", "N", "Ga", "Ga", "Ga", "Ga", "Ga", "N", "N", "N", "N", "N", "Ga", "Ga", "Ga", "Ga", "Ga", "N", "N", "N", "N", "N", "Ga", "Ga", "Ga", "Ga", "Ga", "Pt", "Pt", "Pt", "Pt", "Pt", "Pt", "Cr", "Cr", "Cr", "Pt", "Pt", "Pt", "Pt", "Pt", "Pt", "Pt", "Pt", "Pt", "Pt", "Pt", "Pt", "Cr", "Cr", "Cr", "Pt", "Pt", "Pt", "Pt", "Pt", "Pt"], "cartesian_positions_angstrom": [[-3.188, -0.931, -13.79], [-5.841, 1.834, -13.769], [-0.533, 1.83, -13.77], [-3.186, 1.826, -13.797], [-0.525, 4.591, -13.757], [-5.848, -0.926, -13.748], [-1.843, 3.259, -11.799], [-4.531, 3.251, -11.796], [-1.845, 0.412, -11.797], [-4.529, 0.404, -11.794], [-7.175, -2.304, -11.755], [-7.17, 0.458, -11.755], [-5.944, 1.849, -10.057], [-0.43, 1.852, -10.059], [-3.186, -1.017, -9.719], [-3.184, 1.81, -9.929], [-0.029, 1.852, -8.171], [-6.349, 1.85, -8.17], [-4.649, -0.926, -8.134], [-1.729, 4.597, -8.134], [-3.19, 1.84, -7.868], [-6.312, -0.036, -7.604], [-0.065, 5.487, -7.606], [-4.785, 2.803, -7.422], [-1.593, 2.804, -7.422], [-3.189, 0.027, -7.273], [-6.371, -0.009, -5.595], [-3.189, 0.004, -5.379], [-4.801, 2.769, -5.475], [-0.006, -0.008, -5.596], [-1.576, 2.769, -5.475], [0.018, 1.826, -4.9], [-4.809, -0.916, -4.853], [-6.396, 1.826, -4.9], [-1.568, 4.606, -4.853], [-3.189, 1.868, -4.847], [0.0, 1.841, -2.917], [-4.783, -0.92, -2.917], [-6.377, 1.841, -2.917], [-1.594, 4.602, -2.917], [-3.188, 1.841, -2.917], [-6.377, 0.0, -2.277], [-3.188, 0.0, -2.277], [-4.783, 2.761, -2.277], [0.0, 0.0, -2.277], [-1.594, 2.761, -2.277], [-6.377, 0.0, -0.32], [-3.188, 0.0, -0.32], [-4.783, 2.761, -0.32], [0.0, 0.0, -0.32], [-1.594, 2.761, -0.32], [0.0, 1.841, 0.32], [-4.783, -0.92, 0.32], [-6.377, 1.841, 0.32], [-1.594, 4.602, 0.32], [-3.188, 1.841, 0.32], [0.0, 1.841, 2.277], [-4.783, -0.92, 2.277], [-6.377, 1.841, 2.277], [-1.594, 4.602, 2.277], [-3.188, 1.841, 2.277], [-6.377, 0.0, 2.917], [-3.188, 0.0, 2.917], [-4.783, 2.761, 2.917], [0.0, 0.0, 2.917], [-1.594, 2.761, 2.917], [-6.377, -0.004, 4.87], [-3.188, -0.003, 4.869], [-4.782, 2.758, 4.869], [-0.0, -0.003, 4.869], [-1.594, 2.758, 4.871], [0.0, 1.837, 5.504], [-4.781, -0.924, 5.501], [-6.378, 1.838, 5.5], [-1.594, 4.6, 5.502], [-3.188, 1.837, 5.504], [-6.38, 1.835, 7.45], [-4.779, -0.927, 7.452], [-1.594, 4.598, 7.454], [0.0, 1.833, 7.458], [-3.188, 1.834, 7.458], [-6.372, -0.006, 8.083], [-4.788, 2.753, 8.085], [-1.594, 2.76, 8.089], [-0.0, -0.01, 8.092], [-3.186, -0.008, 8.093], [-6.371, -0.007, 10.031], [-4.79, 2.752, 10.035], [-1.593, 2.767, 10.04], [-7.97, 2.756, 10.051], [-3.186, -0.004, 10.051], [-7.966, -0.915, 10.676], [-3.194, 1.847, 10.688], [-4.771, -0.936, 10.71], [-6.39, 1.82, 10.73], [-1.59, 4.594, 10.771], [-0.174, 4.35, 13.025], [-2.835, 4.336, 13.043], [-5.485, 1.69, 13.088], [-5.489, -1.071, 13.107], [-2.828, 1.582, 13.13], [-0.18, 1.597, 13.136], [-1.505, 3.006, 15.036], [-4.163, 0.231, 15.054], [-6.816, 2.989, 15.051], [-1.504, 0.196, 15.053], [-6.821, 0.263, 15.054], [-4.154, 3.015, 15.059], [-0.175, 1.613, 17.025], [-5.49, 1.616, 17.053], [-2.829, 4.374, 17.069], [-5.486, -1.146, 17.045], [-2.832, 1.614, 17.03], [-0.176, 4.375, 17.062], [-6.817, 0.224, 19.017], [-4.155, 2.988, 19.031], [-1.507, 0.242, 19.029], [-6.819, 2.994, 19.021], [-4.155, 0.231, 19.033], [-1.506, 2.988, 19.034], [-0.174, 1.616, 20.994], [-5.489, 1.604, 20.995], [-2.832, 4.376, 21.022], [-5.491, -1.156, 20.998], [-2.831, 1.614, 21.029], [-0.172, 4.377, 20.994]]}}], "notes_on_the_results": {"notes": ["the search could add or remove atoms at the chemical potentials given, as if from a reservoir, and the interface energy includes what that gained; had the two crystals been their only source, with pure elements left over, the same cells would give 1.90 J/m², or less if those elements reacted in turn", "the learned potential has no spin; in r²SCAN the moments were started parallel, and some may have turned over; no other start was tried, though another order may lie lower, and the real crystal may be antiferromagnetic or nonmagnetic"]}, "run_times": ["structure search with the learned potential PET-MAD, 2 runs (81 to 126 atoms): 357 to 593 s each on 16 vCPUs (AMD EPYC).", "r²SCAN relaxation in our DFT code, with no result: 3,453 s on 16 vCPUs (AMD EPYC).", "r²SCAN relaxation in our DFT code (126 atoms): 443 s on 16 vCPUs (AMD EPYC).", "r²SCAN single point in our DFT code (126 atoms): 452 s on 16 vCPUs (AMD EPYC).", "r²SCAN relaxation of the bulk contact, strained and unstrained, in our DFT code (4 atoms): 63 s on 4 vCPUs (AMD EPYC)."]}